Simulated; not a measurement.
{"series": "Interstitial Ag at the dislocations of ZnS", "what_changes": "the dislocation", "about": "These values are gathered from the members' own records, and the series may have further members that aren't given here. A pair of members is compared in the methods that have both. The methods disagree on it if two put it in opposite orders, each by more than any stated margin, and it's otherwise too close to tell if one is within that margin. Signs are counted likewise. A percentage is null where the mean size is within the margin. Agreement between methods doesn't show that they're right.", "quantities": [{"quantity": "the binding energy at the best place found, with the Fermi level at mid-gap unless a note says otherwise, in eV (positive for attraction)", "methods_and_checks": ["Plane-wave PAW DFT, on periodic arrays of dislocations 1 to 4 nm apart. r²SCAN relaxed the structures, and the other methods are single points. This kind of calculation missed its small check against measurements. In Si, r²SCAN binds neutral O 44% and neutral B 90% more strongly than measured, and neutral Au 53% more weakly, though measurements average over sites. A weaker check of sites, mostly against images of nitride alloys, passed with 9 of 10: in eight cases in GaN, AlN and diamond (four from one experiment) r²SCAN puts the solute on the observed side of the core, as its size alone would, and in GaN it picks the dislocation that gathers more Al, but not the one that gathers more Mg. Binding energies in other hosts, and the charge levels, are unchecked."], "members": [{"member": "30° Shockley partial (S core)", "note": "Its charge is +1 at the core and +1 in the perfect crystal. Its record lists doubts.", "r²SCAN": 2.16, "HSE06": 2.22, "dielectric-dependent r²SCAN hybrid": 2.22}, {"member": "30° Shockley partial (Zn core)", "note": "Its charge is +1 at the core and +1 in the perfect crystal. Its record lists doubts."}, {"member": "perfect screw dislocation (shuffle set)", "note": "Its charge is +1 at the core and +1 in the perfect crystal. Its record lists doubts.", "r²SCAN": 1.34, "HSE06": 1.14, "dielectric-dependent r²SCAN hybrid": 1.28}]}]}